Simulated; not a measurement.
{"formula": "YbAl2Ge2", "space_group": "P-3m1", "property": "plasma frequency and Fermi velocity", "method": {"name": "r²SCAN", "program": "The DFT code and BoltzTraP2 26.3.1", "known_error": "In our tests on 28 metals, its plasma frequencies missed the measured ones by 13% in the median and were mostly too high, most of all in the magnets Fe and FeSn, at 1.7 and 2.6 times the measured."}, "notes": ["BoltzTraP2 interpolated the bands from 656 irreducible k-points. The sums over the Fermi surface are at 300 K, without spin–orbit coupling. The plasma frequency is Drude's, unscreened. All electrons are taken to have one mean free path λ, which isn't calculated. Correlations that make electrons heavier are left out.", "The remaining notes are on the crystal's structure and ground state.", "r²SCAN binds trivalent Yb too weakly, by about 0.6 eV for each Yb atom beyond its usual error, and divalent YbCl₂ by 0.4, in our tests against measurement. It also puts Yb's filled 4f levels too high, which narrows the gap of a compound of divalent Yb or closes it."], "caution": "The crystal's structure or ground state is in some doubt; see the notes after the results.", "values": {"plasma_frequency_eV": 2.69, "rms_fermi_velocity_1e5_m_per_s": 4.31, "resistivity_times_mean_free_path_1e-16_ohm_m2": 33.8, "lowest_plasma_frequency_eV": 1.84, "highest_plasma_frequency_eV": 3.03, "resistivity_times_mean_free_path_along_best_axis_1e-16_ohm_m2": 29.3, "resistivity_times_mean_free_path_along_worst_axis_1e-16_ohm_m2": 48.9}, "structure": {"cell": {"a": 4.179, "c": 6.878}, "sites": [["Yb", "1a", 0, 0, 0], ["Al", "2d", "1/3", "2/3", 0.3661], ["Ge", "2d", "1/3", "2/3", 0.7446]], "relaxed_in": "r²SCAN", "starting_structure": "a measured one from the Crystallography Open Database"}, "ground_state": {"method": "r²SCAN", "program": "dft", "energy_above_hull_meV_per_atom": 0, "magnetic_order": "none"}, "notes_on_the_results": {"notes": ["The plasma frequency is 3.03 eV in the ab plane and 1.84 along c, with a root mean square of 2.69.", "The resistivity times λ is 29.3 × 10⁻¹⁶ Ω m² in the ab plane and 48.9 along c, with a harmonic mean of 33.8.", "The remaining notes are on the crystal's structure and ground state.", "Spin–orbit coupling takes the ground state's density of states at the Fermi level from 0.36 to 1.95 per eV per atom. So large a change may come from a sharp peak, and is then unreliable."]}, "run_times": {"this_property": ["r²SCAN single point with band energies, 4 runs (5 atoms, 450 k-points): from 12 s to 22 s (both of those: bands at 320 k-points) on 4 vCPUs (AMD EPYC), summing to 60 s.", "r²SCAN single point with band energies (5 atoms, 450 k-points, bands at 656 k-points): 11 s on 16 vCPUs (AMD EPYC).", "BoltzTraP2, band interpolation and Boltzmann transport, 3 runs (5 atoms, 8 bands): from 18 s (231 irreducible k-points) to 22 s (94 irreducible k-points) on 4 vCPUs (Intel Xeon), summing to 58 s.", "Together these used 11 vCPU-minutes."]}}